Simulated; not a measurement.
{"formula": "SrIrCuSi2", "space_group": "I-4m2", "property": "relaxed structure and formation energy", "method": {"name": "r²SCAN", "program": "dft", "known_error": "On alloys and other crystals with few anions or none in our tests, it missed measured formation enthalpies by 0.05 eV per atom and volumes by 1.5% on average. Its competing phases and elements may have used any of our builds. Put on one zero, their energies agreed within 0.13 meV per atom in nine of ten, but about one magnetic run in fifty ended in another state."}, "notes": ["A learned potential took the relaxation's first steps, and DFT finished it. No distortion of lower symmetry was looked for, except any that an order of spins or orbitals brings, so the crystal may be unstable against one.", "The values with spin–orbit coupling rest on a further run, with no atom moved. All the others leave it out.", "The hull is built from a list of measured and predicted phases of these elements, in the same method. Most of those were relaxed by a learned potential and then loosely by DFT, which in a few left the potential's cell as it was.", "In our tests the cohesive energies of 22 transition metals missed by 0.4 eV per atom on average, and a compound carries its elements' errors in proportion.", "The states at the Fermi level are averaged over about 0.1 eV.", "The formation energy is relative to fcc Sr (ferromagnetic in r²SCAN, unlike the real metal; the moments lower that metal by about 8 meV per Sr atom), fcc Ir, fcc Cu and diamond Si.", "Our list of phases has no other structure of this formula, so none was compared."], "structure": {"cell": {"a": 4.133, "c": 10.33}, "sites": [["Sr", "2a", 0, 0, 0], ["Ir", "2c", 0, 0.5, 0.25], ["Cu", "2d", 0, 0.5, 0.75], ["Si", "4e", 0, 0, 0.3689]], "relaxed_in": "r²SCAN", "before_relaxation": {"source": "a calculated one from the Alexandria database", "space_group": "I-4m2", "cell": {"a": 4.162, "c": 10.328}, "sites": [["Sr", "2a", 0, 0, 0], ["Ir", "2c", 0, 0.5, 0.25], ["Cu", "2d", 0, 0.5, 0.75], ["Si", "4e", 0, 0, 0.371]]}}, "values": {"formation_energy_eV_per_atom": -0.583, "energy_above_hull_meV_per_atom": 93, "cohesive_energy_eV_per_atom": 5.01, "band_gap_eV": 0.0, "states_at_fermi_level_per_eV_per_atom": 0.41, "unenhanced_sommerfeld_coefficient_mJ_per_K2_per_mol_of_atoms": 0.96, "density_g_per_cm3": 7.52, "volume_Å3_per_atom": 17.64, "magnetic_order": "none", "formation_energy_with_spin_orbit_eV_per_atom": -0.576, "band_gap_with_spin_orbit_eV": 0.0, "states_at_fermi_level_with_spin_orbit_per_eV_per_atom": 0.41, "dimensions_of_bonding": 3, "is_polar": false, "nearest_neighbours_Å": {"Cu–Si": 2.4, "Ir–Si": 2.4, "Sr–Si": 3.22}, "neighbours": {"Sr": "8 Si at 3.22 Å, 4 Ir at 3.31 Å and 4 Cu at 3.31 Å [2 more Si at 3.81 Å]", "Ir": "4 Si at 2.40 Å, 4 Cu at 2.92 Å and 4 Sr at 3.31 Å", "Cu": "4 Si at 2.40 Å, 4 Ir at 2.92 Å and 4 Sr at 3.31 Å", "Si": "2 Ir at 2.40 Å, 2 Cu at 2.40 Å, 1 Si at 2.71 Å and 4 Sr at 3.22 Å [1 more Sr at 3.81 Å]"}, "lowest_mixture_of_other_formulas": [{"formula": "SrIr2Si2", "space_group": "I4/mmm", "share_of_atoms": 0.489, "formation_energy_eV_per_atom": -0.959, "structure_is_by_analogy": true}, {"formula": "Sr2CuSi3", "space_group": "Fmmm", "share_of_atoms": 0.254, "formation_energy_eV_per_atom": -0.549, "structure_is_from": "OQMD"}, {"formula": "SrCu9Si4", "space_group": "I4/mcm", "share_of_atoms": 0.245, "formation_energy_eV_per_atom": -0.243, "structure_is_from": "the Materials Project"}, {"formula": "Ir3Si5", "space_group": "P2_1/c", "share_of_atoms": 0.012, "formation_energy_eV_per_atom": -0.666, "structure_is_from": "the Materials Project"}], "energy_above_that_mixture_meV_per_atom": 93}, "notes_on_the_results": {"notes": ["No lower state came from starting with parallel or opposed spins."]}, "run_times": {"relaxation_and_ground_state": ["The learned potential PET-MAD, first guess at the structure, which DFT may not use (5 atoms): 11 s on 4 vCPUs (Intel Xeon).", "r²SCAN single point, 10 runs: from 9 s (5 atoms, 576 k-points, light settings) to 38 s (10 atoms, 200 k-points, spin-polarised, light settings) on 4 vCPUs (Intel Xeon), summing to 3.0 min.", "r²SCAN single point (10 atoms, 288 k-points, spin-polarised, light settings): 24 s on 16 vCPUs (Intel Xeon).", "r²SCAN relaxation, 2 runs (5 atoms): 20 s (972 k-points, 5 steps) and 27 s (512 k-points, 6 steps) on 4 vCPUs (Intel Xeon).", "r²SCAN single point with band energies (5 atoms, 512 k-points, bands at 210 k-points): 32 s on 4 vCPUs (Intel Xeon).", "r²SCAN single point with density of states (5 atoms, 243 k-points, 1,944-point k-mesh for the density of states): 25 s on 4 vCPUs (Intel Xeon).", "r²SCAN+SOC single point with density of states (5 atoms, 243 k-points, 1,944-point k-mesh for the density of states): 16 s on 16 vCPUs (Intel Xeon).", "Together these used 30 vCPU-minutes."]}}